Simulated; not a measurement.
{"formula": "ZnGa2Te4", "space_group": "I-4", "property": "point defect", "of": {"defect": "Zn on Ga's site", "site": ["Ga", "2c", 0, 0.5, 0.25]}, "method": {"name": "HSE06 supercell at one k-point, with the atoms held where r²SCAN+rVV10 left them after a search in PBEsol, and corrected for its size", "program": "VASP 6.6.1, with our DFT code for the band gap and the permittivities, and pydefect 0.10.1 for the correction"}, "notes": ["Only the nearest neighbours are listed, so longer bonds may be left out.", "A shallow level's depth isn't the hybrid's own, since the model takes its mass and permittivity from the study in r²SCAN.", "The remaining notes are on the crystal's structure and ground state.", "The gap in r²SCAN+rVV10 is typically 20 to 30% too narrow, by our tests.", "With spin–orbit coupling a gap in r²SCAN+rVV10 is usually too narrow, so it needn't be nearer the real one than the gap without."], "caution": "Some of these results are doubtful; see the notes after them.", "structure": {"cell": {"a": 5.971, "c": 11.811}, "sites": [["Zn", "2a", 0, 0, 0], ["Ga", "2b", 0, 0, 0.5], ["Ga", "2c", 0, 0.5, 0.25], ["Te", "8g", 0.2327, 0.2645, 0.6335]], "relaxed_in": "r²SCAN+rVV10", "starting_structure": "a calculated one from the Materials Project"}, "values": {"host_band_gap_eV": 1.8, "stable_charges": [0, -1], "transition_levels": [{"charges": "0/-1", "above_valence_band_eV": 0.05, "below_conduction_band_eV": 1.76, "kind": "shallow acceptor"}]}, "ground_state": {"method": "r²SCAN+rVV10", "program": "our DFT code", "energy_above_hull_meV_per_atom": 0, "magnetic_order": "none"}, "notes_on_the_results": {"notes": ["Charges from +1 to −1 were calculated, in a supercell of 56 atoms whose images lie 11.9 Å apart. There, at one mean-value k-point, away from Γ, VASP relaxed nine defect structures with PBEsol, and then, with r²SCAN+rVV10, the best at each charge that the defect held. A relaxation stops, often at its first step in the second functional, once it is predicted to gain under 4 meV more in the first or 8 meV in the second, and that gain is counted. One that runs out of steps may have up to 50 meV left. The size correction (after Kumagai and Oba) uses a static permittivity of 11.4 to 11.9 by axis. Of two sites it is on the one that is lowest at a charge of −1, by 0.00 eV in PBEsol. Its other charges were started only there, and on another site its levels may differ.", "VASP then ran HSE06 on two of the defect's structures and on the perfect cell, with the atoms held. Those are the states that were stable in r²SCAN or might become so, and the hybrid hasn't tested any other charge. The valence-band top is the perfect cell's highest level, moved by r²SCAN's step from its k-point to the true top, and the gap of 1.8 eV is HSE06's by our DFT code. These values leave out spin–orbit coupling, which narrows the ground state's gap by 0.27 eV.", "As the Fermi level rises through the gap, the defect's charge goes from 0 to −1. (0/−1) is shallow: no deeper state of its hole was found, and a hydrogen-like model with a calculated band mass of 0.46 free-electron masses binds it by roughly 0.046 eV. No positive state was found to be stable in the gap.", "Counting from the valence-band top, the study from r²SCAN+rVV10's energies, in the same gap, has (0/−1) shallow, about 0.046 eV from the valence-band top by a hydrogen-like model.", "At a charge of −1, it has 4 Te at 2.63 Å, where Ga had 4 Te at 2.63 Å.", "In HSE06 some of the charge is in a band at a charge of 0, so that state is left out.", "These further numbers aren't settled. A state at a charge of 0 isn't counted, since some of the charge is in a band. If it is counted, then by HSE06's own states, at 0 and −1, (0/−1) lies 0.15 eV above the valence-band top. The energy of so spread a hole depends on the cell. At its one k-point, the perfect crystal's highest filled level lies 0.14 eV below the valence-band top, and the hole gains up to 0.08 eV by exchange with itself."], "on_the_method": {"known_error": "This sort of defect wasn't checked systematically, but donors' levels deeper than 0.1 eV were 0.3 eV from measured ones on average, and anion vacancies' 0.5 eV."}}, "run_times": {"this_property": ["Our DFT code, r²SCAN single point, 2 runs (7 atoms): 6 s (4×4×4 k-mesh) and 13 s (200 k-points) on 4 vCPUs.", "Our DFT code, r²SCAN single point with band energies, 2 runs (7 atoms, 4×4×4 k-mesh): 8 s (bands at 27 k-points) and 18 s (bands at 62 k-points) on 4 vCPUs.", "Our DFT code, HSE06 single point with band energies (7 atoms, 75 k-points, bands at 4 k-points): 1.8 min on 16 vCPUs (AMD EPYC).", "Our DFT code, r²SCAN single point with band energies (7 atoms, 5×5×5 k-mesh, bands at 4 k-points): 9 s on 4 vCPUs (AMD EPYC).", "Our DFT code, r²SCAN DFPT Γ-point phonons, permittivity and Born charges with their ground state (7 atoms, 75 k-points, 7×7×7 k-mesh for the density and further k-points of its own for the field's response): 65 s on 16 vCPUs (AMD EPYC).", "pydefect, finite-size charge corrections, 9 runs: 2 s each on 4 vCPUs, summing to 18 s.", "Its runs, timed or not, include those on the perfect crystal, and the semilocal search for the defect's structures."]}}